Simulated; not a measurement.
{"material": "amorphous Si₆₄Ca₃₆ oxynitride with 29% N", "nominal_atomic_percent": {"Ca": 14.8, "N": 17.08, "O": 41.81, "Si": 26.31}, "how_its_cells_were_made": "The learned potential PET-MAD-S 1.6 cooled 6 melts of about 98 atoms (starting temperature 4000 to 4200 K) at 87 to 92 K/ps, with its pressure corrected to DFT's, to 45% of their starting temperature, and then to 300 K in a few ps. VASP, in r²SCAN+rVV10 without spin, then relaxed each glass's atoms and volume at 0 K. Springs kept the hot anions from pairing. So fast a quench leaves more disorder than a real glass has, and the composition may really crystallise or unmix.", "cell": "Number 1 of 6. One cell's values scatter about the glass's.", "atoms_in_the_cell": {"Ca": 14, "N": 16, "O": 40, "Si": 25}, "structure": {"method": "A learned potential's quench, last relaxed in r²SCAN+rVV10 by our DFT code.", "cubic_cell_side_angstrom": 10.813, "positions_angstrom": {"Ca": [[7.08, 9.17, 3.73], [7.19, 2.72, 3.96], [5.44, 8.49, 7.11], [6.85, 3.94, 9.0], [2.18, 8.58, 1.81], [1.94, 9.82, 8.28], [0.83, 6.55, 6.19], [10.52, 3.32, 3.48], [4.03, 2.19, 3.9], [9.76, 0.14, 2.06], [2.8, 4.38, 0.9], [1.42, 1.21, 0.12], [9.12, 9.0, 9.68], [0.75, 3.58, 7.48]], "N": [[9.56, 1.52, 10.67], [10.05, 4.64, 8.97], [8.96, 4.28, 0.69], [7.77, 6.37, 9.18], [2.2, 7.93, 9.85], [4.22, 2.57, 0.0], [0.89, 9.66, 3.57], [5.34, 6.51, 3.34], [10.74, 8.48, 0.62], [3.7, 6.85, 1.11], [7.68, 7.14, 4.81], [10.22, 8.26, 5.63], [7.87, 8.64, 7.14], [5.01, 4.79, 7.7], [6.43, 6.16, 0.72], [10.12, 1.86, 7.69]], "O": [[3.45, 8.48, 3.96], [2.86, 3.24, 8.54], [5.57, 0.2, 0.35], [0.54, 5.91, 0.21], [2.26, 5.47, 7.43], [5.36, 9.72, 5.01], [2.89, 0.75, 9.2], [3.25, 9.33, 6.5], [6.98, 8.74, 10.42], [0.81, 3.43, 0.24], [6.28, 4.74, 5.15], [6.27, 10.77, 7.32], [6.97, 2.52, 0.2], [0.12, 10.6, 9.32], [7.44, 2.4, 7.27], [0.98, 4.38, 5.19], [5.15, 2.02, 8.3], [9.13, 2.82, 5.21], [5.55, 1.89, 5.53], [5.59, 2.05, 2.39], [8.79, 6.81, 1.49], [7.65, 10.26, 1.72], [3.41, 5.43, 9.78], [5.65, 8.64, 1.77], [5.03, 7.43, 9.49], [3.74, 4.15, 5.28], [10.45, 7.32, 8.96], [3.0, 0.26, 4.39], [0.19, 7.16, 3.1], [8.72, 2.18, 2.34], [2.45, 0.03, 1.78], [2.58, 6.2, 4.21], [4.57, 6.65, 5.79], [8.44, 0.03, 8.65], [0.76, 1.47, 3.11], [9.31, 8.85, 3.02], [7.52, 4.99, 2.93], [2.48, 3.77, 3.07], [9.28, 6.22, 6.91], [8.47, 0.39, 6.0]], "Si": [[2.39, 4.59, 4.43], [9.31, 6.08, 8.55], [6.6, 7.12, 10.06], [7.85, 10.28, 7.21], [3.76, 9.74, 5.02], [4.0, 7.0, 4.28], [5.52, 1.83, 0.78], [6.01, 1.56, 7.01], [8.93, 1.94, 6.53], [5.25, 6.99, 1.7], [0.66, 7.4, 10.3], [8.56, 2.54, 0.74], [9.99, 7.75, 1.92], [1.73, 0.2, 3.23], [6.81, 5.94, 4.13], [4.94, 5.01, 6.08], [8.72, 7.59, 6.08], [7.91, 5.47, 1.37], [9.8, 0.95, 9.08], [3.43, 4.79, 8.28], [10.63, 8.57, 4.08], [10.5, 4.5, 10.58], [3.56, 7.01, 10.24], [6.45, 9.74, 0.83], [3.81, 2.05, 9.26]]}}, "density": {"method": "The volume that VASP's r²SCAN+rVV10 gave after the learned potential's quench.", "known_error": "It was 4% from the measured density (root mean square) in 45 oxide glasses and dense films.", "g_per_cm3": 2.79}, "thermal_conductivity": {"method": "Calculated by the harmonic theory of Allen and Feldman, in r²SCAN+rVV10 without spin, by our plane-wave PAW DFT code. That relaxed the cell's atoms again at its volume, to 0.003 eV/Å, and found its force constants by perturbation theory, at 500 eV and Γ. They were interpolated to 4×4×4 wavevectors, with the long-ranged forces of the Born charges. A mode's diffusivity sums its couplings to the others by the heat flux, and we gave that sum's delta function a Gaussian's standard deviation of 1.5 meV, which is four spacings of the lower half of the modes. The modes have Bose–Einstein statistics, and the structure is frozen at every temperature. Anharmonicity, the long free paths of sound waves, any electrons' heat and a film's interfaces are left out.", "known_error": "It usually reads low, and it failed its check on films. For about 55 bulk oxide glasses at room temperature, it gave a median 0.8 of the measured value, and 0.65 to 1.1 for eight in ten. About a quarter of those were measured as diffusivities, which we multiplied by our own heat capacities. For 19 oxide and nitride films the median was 0.8 too, but that range was 0.5 to 1.6, and it predicted the changes between one laboratory's films no better than assuming none. In–Zn and In–Ga–Zn oxides read 0.45 to 0.75, and no oxide of Hf or Zr could be checked. Other temperatures are nearly unchecked, and the cold values can be much lower still, as Si₃N₄'s was at 100 K.", "cautions": ["Some of these results are doubtful; see the notes after them."], "at_300_k_w_per_m_k": 0.9, "along_x_y_and_z_at_300_k_w_per_m_k": [0.947, 0.832, 0.92], "by_temperature_w_per_m_k": {"100 K": 0.45, "150 K": 0.63, "200 K": 0.752, "250 K": 0.837, "300 K": 0.9, "400 K": 0.983, "500 K": 1.03, "600 K": 1.06}, "notes_on_the_results": {"cautions": ["In this cell, some interpolated modes away from Γ are imaginary, and are left out."]}}, "dielectric_response": {"method": "Perturbation theory in r²SCAN+rVV10 by our DFT code, on a shifted 2×2×2 mesh, with the ions' part from the harmonic modes at Γ. One soft mode can dominate that part in a cell.", "known_error": "These weren't themselves checked against measurements. In 356 oxide cells both constants were a median 2% above those of a method in VASP, whose static constant erred by about 25% against measured oxides. That one was 1.6 to 1.8 times too high for five of nine films with much La or Zr, and only 0.4 to 0.6 of the four highest measured constants, those of Nb₂O₅, SrTa₂O₆, LaLuO₃ and a bismuth borate.", "electronic_dielectric_constant": 2.98, "static_dielectric_constant": 17.6, "mean_born_charges_e": {"Ca": 2.39, "N": -2.2, "O": -1.88, "Si": 3.08}}, "run_times": ["r²SCAN+rVV10 relaxation, perturbation theory with a field and Allen–Feldman sums in our DFT code (95 atoms): 464 s on 16 vCPUs (AMD EPYC)."]}